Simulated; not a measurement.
{"formula": "CaP2O6", "space_group": "Cc", "property": "dielectric response", "method": {"name": "r²SCAN perturbation theory, at 0 K", "program": "dft", "known_error": "In our tests against measurements, in r²SCAN, electronic permittivities of main-group and closed-shell compounds were typically 4% too high (65 crystals), and static ones under 20 were 4% off (85, mostly measured at room temperature)."}, "notes": ["The indices and the reflectance, at normal incidence, hold well below the gap and above the vibrations, and the polarisability is by Clausius and Mossotti's relation. A single permittivity is a mean over directions, and the single index and the reflectance follow from the mean electronic permittivity. The principal indices are listed lowest first, and the birefringence is their spread.", "Tensors have x along a and y in the plane of a and b, and a Born tensor is that of the atom at its site's listed position, with a row for each direction of the field. An element's sites are numbered in the structure's order.", "The listed frequencies are harmonic, at Γ and transverse, with each degenerate set given once. Stability away from Γ wasn't calculated.", "The static permittivity is for a cell that keeps its shape, so it leaves out any part from a piezoelectric strain.", "The remaining notes are on the crystal's structure and ground state.", "The gap in r²SCAN is typically 20 to 30% too narrow, by our tests."], "values": {"static_permittivity": 6.03, "electronic_permittivity": 2.5, "ionic_permittivity": 3.52, "refractive_index": 1.58, "principal_refractive_indices": [1.577, 1.581, 1.589], "birefringence": 0.012, "reflectance_below_the_gap": 0.051, "electronic_polarisability_Å3_per_formula_unit": 9.4, "static_permittivity_tensor": [[5.96, 0, -0.09], [0, 6.05, 0], [-0.09, 0, 6.08]], "electronic_permittivity_tensor": [[2.5, 0, 0], [0, 2.53, 0], [0, 0, 2.49]], "born_charges_e": [{"site": "Ca1", "mean": 2.54, "tensor": [[2.5, 0.21, 0.07], [0.12, 2.88, 0.01], [0.03, -0.2, 2.25]]}, {"site": "Ca2", "mean": 2.54, "tensor": [[2.8, -0.13, 0.05], [-0.22, 2.5, -0.06], [-0.14, -0.03, 2.31]]}, {"site": "P1", "mean": 3.49, "tensor": [[3.9, -0.27, 0], [0.35, 3.14, 0.05], [-0.02, 0.2, 3.42]]}, {"site": "P2", "mean": 3.46, "tensor": [[3.02, -0.71, 0.06], [0.14, 3.96, 0.08], [0.12, 0.04, 3.39]]}, {"site": "P3", "mean": 3.54, "tensor": [[3.34, 0.32, -0.12], [-0.41, 3.44, 0.36], [-0.08, 0.15, 3.85]]}, {"site": "P4", "mean": 3.46, "tensor": [[3.21, -0.34, -0.02], [0.39, 3.44, 0.26], [0.27, 0.11, 3.71]]}, {"site": "O1", "mean": -1.59, "tensor": [[-1.62, 0.13, -0.59], [0.08, -1.33, 0.3], [-0.55, 0.21, -1.81]]}, {"site": "O2", "mean": -1.68, "tensor": [[-2.19, -0.25, -1.01], [-0.18, -1.07, -0.02], [-0.96, -0.16, -1.79]]}, {"site": "O3", "mean": -1.45, "tensor": [[-1.39, -0.37, 0.18], [-0.4, -1.61, 0.33], [0.27, 0.47, -1.35]]}, {"site": "O4", "mean": -1.55, "tensor": [[-1.93, 0.46, -0.37], [0.36, -1.55, 0.11], [-0.47, 0.15, -1.17]]}, {"site": "O5", "mean": -1.58, "tensor": [[-1.61, -0.35, -0.1], [-0.42, -2.01, -0.3], [-0.17, -0.46, -1.12]]}, {"site": "O6", "mean": -1.67, "tensor": [[-2.24, 0.19, 1.01], [0.26, -1.11, -0.28], [0.89, -0.17, -1.66]]}, {"site": "O7", "mean": -1.66, "tensor": [[-1.11, -0.47, -0.15], [-0.31, -2.37, -0.97], [-0.14, -0.85, -1.52]]}, {"site": "O8", "mean": -1.58, "tensor": [[-1.3, -0.09, -0.12], [0.07, -1.46, 0.51], [-0.21, 0.5, -1.98]]}, {"site": "O9", "mean": -1.54, "tensor": [[-1.5, 0.3, 0.51], [0.23, -1.38, -0.52], [0.43, -0.41, -1.74]]}, {"site": "O10", "mean": -1.68, "tensor": [[-0.99, 0.13, -0.07], [-0.08, -2.49, -1.05], [-0.17, -0.89, -1.57]]}, {"site": "O11", "mean": -1.47, "tensor": [[-1.66, -0.44, 0.38], [-0.37, -1.39, 0.14], [0.55, 0.19, -1.36]]}, {"site": "O12", "mean": -1.56, "tensor": [[-1.23, -0.07, 0.28], [-0.25, -1.58, 0.52], [0.35, 0.5, -1.87]]}], "infrared_active_frequencies_cm-1": [81, 84, 103, 103, 110, 115, 119, 124, 130, 133, 147, 153, 155, 156, 158, 164, 180, 186, 192, 194, 200, 201, 206, 208, 210, 226, 228, 237, 244, 247, 249, 256, 264, 274, 276, 276, 283, 292, 301, 318, 321, 334, 336, 336, 349, 361, 369, 386, 388, 396, 396, 416, 416, 432, 440, 455, 456, 483, 486, 498, 498, 508, 521, 522, 539, 544, 561, 565, 565, 567, 571, 606, 613, 706, 711, 732, 734, 751, 756, 800, 811, 885, 885, 979, 994, 998, 1030, 1038, 1043, 1060, 1068, 1094, 1097, 1116, 1117, 1163, 1170, 1198, 1202, 1230, 1269, 1270, 1283, 1287, 1291], "permittivity_that_each_adds": [0.0, 0.02, 0.05, 0.02, 0.02, 0.03, 0.03, 0.0, 0.08, 0.06, 0.06, 0.07, 0.02, 0.0, 0.11, 0.08, 0.01, 0.33, 0.05, 0.05, 0.03, 0.02, 0.12, 0.04, 0.0, 0.0, 0.15, 0.04, 0.01, 0.2, 0.11, 0.0, 0.04, 0.11, 0.0, 0.01, 0.22, 0.02, 0.02, 0.0, 0.0, 0.0, 0.0, 0.01, 0.01, 0.0, 0.01, 0.0, 0.0, 0.01, 0.01, 0.0, 0.01, 0.14, 0.04, 0.03, 0.02, 0.12, 0.02, 0.0, 0.01, 0.06, 0.11, 0.03, 0.0, 0.0, 0.0, 0.01, 0.0, 0.0, 0.03, 0.0, 0.01, 0.0, 0.0, 0.01, 0.0, 0.01, 0.0, 0.03, 0.0, 0.05, 0.07, 0.06, 0.04, 0.08, 0.02, 0.0, 0.0, 0.0, 0.0, 0.0, 0.03, 0.0, 0.01, 0.0, 0.0, 0.04, 0.0, 0.04, 0.01, 0.0, 0.01, 0.03, 0.02], "other_optical_frequencies_cm-1": [], "highest_polar_longitudinal_frequency_cm-1": 1330}, "measured": ["Measured on CaP2O6 (amorphous): refractive index 1.542 (at 589 nm).", "Measured on Ca(PO3)2 (tetragonal): refractive index 1.588."], "structure": {"cell": {"a": 9.571, "b": 9.497, "c": 10.398, "beta": 93.37}, "sites": [["Ca", "4a", 0, 0.008, 0], ["Ca", "4a", 0.1739, 0.3197, 0.4835], ["P", "4a", 0.1836, 0.3122, 0.9131], ["P", "4a", 0.3776, 0.0138, 0.5965], ["P", "4a", 0.4126, 0.2676, 0.7495], ["P", "4a", 0.4378, 0.2337, 0.2435], ["O", "4a", 0.0275, 0.1778, 0.3404], ["O", "4a", 0.0656, 0.3578, 0.8064], ["O", "4a", 0.1259, 0.215, 0.0074], ["O", "4a", 0.2446, 0.0808, 0.5447], ["O", "4a", 0.26, 0.4433, 0.9535], ["O", "4a", 0.2839, 0.2179, 0.8285], ["O", "4a", 0.3368, 0.1081, 0.1954], ["O", "4a", 0.3612, 0.3631, 0.6422], ["O", "4a", 0.3682, 0.3155, 0.3442], ["O", "4a", 0.4607, 0.1214, 0.6945], ["O", "4a", 0.4809, 0.0404, 0.0087], ["O", "4a", 0.4937, 0.311, 0.1324]], "relaxed_in": "r²SCAN", "starting_structure": "a measured one from the Crystallography Open Database"}, "ground_state": {"method": "r²SCAN", "program": "dft", "energy_above_hull_meV_per_atom": 0, "magnetic_order": "none"}, "notes_on_the_results": {"notes": ["Of the 3.52 that the ions add to the mean permittivity, 0.33 comes from the vibration at 186 cm⁻¹ (kinetic energy 60% Ca and 33% O). The lowest vibration that adds 0.1 or more is at 158 cm⁻¹ (56% Ca and 34% O), and adds 0.11. The polar vibrations' mean frequency, weighted by what each adds and taken over inverse squares, is 233 cm⁻¹. That leaves out those under 115 cm⁻¹, which together add only 0.10.", "The lowest optical vibration's kinetic energy is 56% O, 29% Ca and 15% P, and the highest one's 55% O and 45% P."]}, "run_times": {"this_property": ["r²SCAN DFPT Γ-point phonons, permittivity and Born charges with their ground state (36 atoms, 24 k-points, further k-points of its own for the field's response): 7 s on one H100 GPU."]}}